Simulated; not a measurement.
{"formula": "Ba2NbS4", "space_group": "I4/mmm", "property": "electric field gradients and quadrupole couplings", "method": {"name": "r²SCAN+rVV10", "program": "dft", "known_error": "In our tests on 74 crystals, none a known magnet or with a U, 83 quadrupole couplings lay typically 10% from the measured ones, but small ones can be far off, and in four salts with nearly degenerate d orbitals Fe's Mössbauer splittings were mostly 1.6 to 3 times too large."}, "notes": ["The gradients are for atoms at rest. Vzz is the tensor's principal value of largest size. A coupling is the size of eQVzz/h, for the isotope's tabulated quadrupole moment Q (Stone, IAEA, INDC(NDS)-0833, 2021). A site's number counts its element's sites in the structure's order.", "The gradients are those of the magnetic state, whose order, uneven filling of the orbitals or slight distortion can give a site a gradient or an asymmetry that the structure's symmetry forbids. Where it makes a site's atoms differ, the largest is given. An NQR line leaves out the hyperfine field of that order, which would split it.", "The remaining notes are on the crystal's structure and ground state.", "r²SCAN+rVV10 can give a metal moments that are too large, or that the real one lacks, and can choose the wrong order."], "caution": "Some of these results are doubtful; see the notes after them.", "values": {"sites": {"Ba": {"Vzz_1e21_V_per_m2": -2.72, "asymmetry": 0.0, "isotope": "137Ba", "quadrupole_coupling_size_MHz": 15.5, "highest_NQR_line_MHz": 7.77}, "Nb": {"Vzz_1e21_V_per_m2": 2.18, "asymmetry": 0.0, "Vzz_axis": "along c (towards a neighbouring S)", "isotope": "93Nb", "quadrupole_coupling_size_MHz": 16.9, "highest_NQR_line_MHz": 2.81}, "S1": {"Vzz_1e21_V_per_m2": 1.01, "asymmetry": 0.95, "isotope": "33S", "quadrupole_coupling_size_MHz": 1.7, "highest_NQR_line_MHz": 0.969}, "S2": {"Vzz_1e21_V_per_m2": 2.42, "asymmetry": 0.0, "isotope": "33S", "quadrupole_coupling_size_MHz": 4.06, "highest_NQR_line_MHz": 2.03}}}, "structure": {"cell": {"a": 4.793, "c": 15.812}, "sites": [["Ba", "4e", 0, 0, 0.357], ["Nb", "2a", 0, 0, 0], ["S", "4c", 0, 0.5, 0], ["S", "4e", 0, 0, 0.1621]], "relaxed_in": "r²SCAN+rVV10", "starting_structure": "a calculated one from the Alexandria database"}, "ground_state": {"method": "r²SCAN+rVV10", "program": "dft", "energy_above_hull_meV_per_atom": 15, "magnetic_order": "antiferromagnetic"}, "notes_on_the_results": {"notes": ["By Löwdin's projections, Nb's d orbitals hold 3.95 electrons, and dxy + dx²−y² − (dxz + dyz)/2 − dz² is +0.05, with z along the axis of Vzz. These counts move charge from anions to cations, so they compare only between sites with like neighbours, and to about 0.03 electron. A positive imbalance makes Vzz more positive, but uneven p orbitals, which aren't counted, often outweigh it.", "At Ba, S1 and S2, a coarser mesh of k-points may change the gradient by up to a quarter, or by 0.04 × 10²¹ V/m² where it is small.", "Where the asymmetry is near 1, Vzz's sign and axis say little."]}, "run_times": {"this_property": ["r²SCAN+rVV10 single point with electric field gradients, 2 runs (14 atoms, spin-polarised): 31 s (256 k-points) and 73 s (512 k-points) on 16 vCPUs (AMD EPYC).", "r²SCAN+rVV10 single point (14 atoms, 256 k-points, spin-polarised): 38 s on 16 vCPUs (AMD EPYC).", "Together these used 38 vCPU-minutes."]}}